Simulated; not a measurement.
{"formula": "CaGeO3", "space_group": "I4_1/a", "property": "point defect", "of": {"defect": "interstitial O"}, "method": {"name": "r²SCAN supercell at one k-point, searched from several starting structures in PBEsol, corrected for its size, and set against HSE06's band edges", "program": "VASP 6.6.1, with our DFT code for the band edges and the permittivity, and pydefect 0.10.1 for the correction"}, "notes": ["Charges from +2 to −2 were calculated, in a supercell of 80 atoms whose images lie 10.8 Å apart. There, at one mean-value k-point, away from Γ, VASP relaxed 16 defect structures with PBEsol, and then, with r²SCAN, the best at each charge that the defect held. A relaxation stops, often at its first step in the second functional, once it is predicted to gain under 4 meV more in the first or 8 meV in the second, and that gain is counted. One that runs out of steps may have up to 50 meV left. The size correction (after Kumagai and Oba) uses a static permittivity of 10.0 to 10.4 by axis.", "The remaining notes are on the crystal's structure and ground state.", "The measured crystal that matches it was made under high pressure, and may be only metastable at normal pressure.", "The gap in r²SCAN is typically 20 to 30% too narrow, by our tests."], "caution": "Some of these results are doubtful; see the notes after them.", "structure": {"origin_choice": 2, "cell": {"a": 12.519, "c": 12.363}, "sites": [["Ca", "8c", 0, 0, 0], ["Ca", "8e", 0, 0.25, 0.373], ["Ca", "16f", 0.1244, 0.0034, 0.2473], ["Ge", "4a", 0, 0.25, 0.125], ["Ge", "4b", 0, 0.25, 0.625], ["Ge", "8d", 0, 0, 0.5], ["Ge", "16f", 0.1266, 0.0148, 0.7429], ["O", "16f", 0.0305, 0.0666, 0.8292], ["O", "16f", 0.0406, 0.1468, 0.5346], ["O", "16f", 0.0423, 0.4569, 0.3606], ["O", "16f", 0.0677, 0.3332, 0.0331], ["O", "16f", 0.1391, 0.4739, 0.5563], ["O", "16f", 0.1717, 0.0384, 0.0503]], "relaxed_in": "r²SCAN", "starting_structure": "a measured one from the Crystallography Open Database"}, "values": {"host_band_gap_eV": 4.58, "stable_charges": [2, 1, 0, -2], "transition_levels": [{"charges": "+2/+1", "above_valence_band_eV": 0.08, "below_conduction_band_eV": 4.5}, {"charges": "+1/0", "above_valence_band_eV": 1.29, "below_conduction_band_eV": 3.29}, {"charges": "0/-2", "above_valence_band_eV": 3.07, "below_conduction_band_eV": 1.5}], "formation_energy_with_fermi_level_at_valence_band_top_eV": {"+2": 1.56, "+1": 1.63, "0": 2.92, "-1": 6.2, "-2": 9.07}, "formation_energy_with_fermi_level_in_mid_gap_eV": 2.92, "growth_for_these_energies": {"favours_the_defect": "most", "chemical_potentials_from_elements_at_0_K_eV": {"O": -1.1}, "in_equilibrium_with": ["O₂ gas at 1000 K and 1 bar"]}, "opposite_growth": {"chemical_potentials_from_elements_at_0_K_eV": {"O": -2.87}, "in_equilibrium_with": ["elemental Ge", "solid Ca₂GeO₄ from the Materials Project"], "adds_to_formation_energy_eV": 1.77}, "unpaired_electrons": {"+2": 0, "+1": 1, "0": 0, "-2": 0}, "capture_of_a_carrier": {"charge_before": -2, "captures": "hole", "zero_phonon_line_eV": 2.86, "relaxation_energy_eV": 1.13, "mean_phonon_energy_meV": 55, "huang_rhys_factor": 20.5, "classical_barrier_to_nonradiative_capture_eV": 0.67, "emission_peak_if_radiative_eV": 1.74, "emission_width_at_300_K_eV": 0.66}}, "ground_state": {"method": "r²SCAN", "program": "our DFT code", "energy_above_hull_meV_per_atom": 0, "magnetic_order": "none"}, "notes_on_the_results": {"notes": ["Aligned by the mean electrostatic potential, HSE06's valence-band top lies 0.81 eV below r²SCAN's, and its conduction-band bottom 0.34 eV above r²SCAN's, whose gap is 3.42 eV with the supercell's settings. Unless it is said below, a deep level stays put while those edges move, so its depth changes by that edge's shift.", "The level (0/−2) takes more than one electron at once (negative U), and there the charge −1 lies 0.21 eV higher.", "At a charge of −2, it has 2 Ge at 1.83 Å and 2 Ca at 2.35 to 2.50 Å, and one O atom has moved 1.0 Å away from it. At a charge of 0, it has 1 O at 1.46 Å. At a charge of +1, with one unpaired electron and 76% of the atoms' spin on two O, it has 1 O at 1.37 Å. At a charge of +2, it has 2 O at 1.43 to 1.53 Å.", "From its element at 0 K, whatever else that would form, it costs 1.10 eV less.", "At a charge of −2 the defect can capture a hole from the valence-band top, which frees 2.86 eV. The atoms then move, by 2.1 amu^½ Å in mass-weighted distance, and give 1.13 eV to phonons, so the emission peaks at 1.74 eV. Of that relaxation, 0.34 eV is the correction for the cell's size, mostly for the ions' polarisation beyond it. The motion and its forces are only those within the cell. By the forces that set off that motion, the phonons' mean energy is 55 meV, and so the Huang–Rhys factor is 20. That makes the band 0.59 eV wide at half its height in the cold, and 0.66 eV at 300 K. The two states' parabolas cross 0.67 eV up, which is the classical barrier to capture without light. Any error in HSE06's gap passes into these energies. This capture is at the level (−1/−2), 2.86 eV above the valence-band top and 1.71 eV below the conduction-band bottom. That isn't among the levels above, since the state at a charge of −1 misses being stable by 0.21 eV where it comes nearest. In that state, with one unpaired electron and 61% of the atoms' spin on one O, it has 2 Ge at 1.82 to 1.97 Å, 1 O at 2.13 Å and 2 Ca at 2.34 to 2.53 Å, and one O atom has moved 1.0 Å away from it. Stiff modes rule the phonons' mean energy, so the Huang–Rhys factor is a lower bound. The hole is taken from its band's edge, though by this method it first traps itself in this crystal, by 0.90 eV, which would lower the zero-phonon line by as much. In our tests in GaN, this method's emission peaks were 0.15 to 0.9 eV too low.", "That near the valence-band top, and at so high a charge, (+2/+1) may not lie in the gap at all, given the error of the correction for the cell's size.", "O₂ is taken as no richer than at 1000 K and 1 bar, and all else is at 0 K. With the Fermi level less than 0.04 eV below the conduction-band bottom its energy is below zero, so it would form until it had pushed the Fermi level back.", "The level (+2/+1) lies inside r²SCAN's own valence band, and would leave the gap if it moved with that edge to HSE06's. By this method, the last hole at a charge of +2 is bound hardly more deeply, if at all, than one that traps itself in the perfect crystal, which gains 0.90 eV with its self-interaction avoided. So it may belong or pass to the host, and that charge may not be stable. Each charge's spin was chosen at a k-point that splits degenerate levels, and in PBEsol unless another came close there, so a higher one may be the true one. Only its likeliest places were calculated, so a lower one may have been missed. Only the nearest neighbours are listed, so longer bonds may be left out. HSE06 often makes so wide a gap too narrow, by a few tenths of an eV or, in the widest, by over 2 eV, so levels may lie further from one edge or both than is given, and one just inside the true gap may be missed. The edges' error also passes into the formation energies of charged states, and of those with a shallow or localised carrier."], "on_the_method": {"known_error": "This sort of defect wasn't checked systematically, but donors' levels deeper than 0.1 eV were 0.4 eV from measured ones on average, and anion vacancies' 0.6 eV; formation energies were 0.5 eV off for Schottky and Frenkel pairs, nearly all in halides, and a like calculation of neutral oxygen vacancies was 0.8 eV off."}}, "run_times": {"this_property": ["Our DFT code, r²SCAN single point (80 atoms, 16 k-points): 16 s on 16 vCPUs (AMD EPYC).", "Our DFT code, HSE06 single point (80 atoms, 4 k-points): 3.2 min on 32 vCPUs (AMD EPYC).", "Our DFT code, r²SCAN single point with band energies (80 atoms, 3×3×3 k-mesh, bands at 4 k-points): 24 s on 16 vCPUs (AMD EPYC).", "Our DFT code, r²SCAN DFPT Γ-point phonons, permittivity and Born charges with their ground state (80 atoms, 16 k-points, further k-points of its own for the field's response): 5.7 min on 16 vCPUs (AMD EPYC).", "pydefect, finite-size charge corrections, 17 runs: 2 s each on 4 vCPUs, summing to 34 s.", "Its runs, timed or not, include those on the perfect crystal, and any on an element, but not those behind its hull of competing phases."]}}